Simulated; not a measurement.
{"formula": "LuFe6Ge6", "space_group": "P6/mmm", "property": "magnetocrystalline anisotropy and orbital moments", "method": {"name": "r²SCAN with spin–orbit coupling, in the projected form, by second variation, summed by tetrahedra, without the spins' canting", "program": "dft", "known_error": "On 20 ferromagnetic metals in our tests, given their measured structures and orders, it had the measured easy direction for 16 and the anisotropy constant within a factor of two for 10, but another order can reverse its sign. r²SCAN has no unique form for spins that can tilt. On 60 random magnets with small cells, in the DFT code but with smearing, older PAW data and coarser k-meshes, the spin–orbit part in its multicollinear form, which we trust less, differed from the projected form's by a median of 21%, and had the other sign for 6."}, "notes": ["The anisotropy is for 0 K, and includes the dipolar energy. We haven't tested the orbital moments against measurements.", "An element's sites are numbered as they come in the structure.", "The remaining notes are on the crystal's structure and ground state.", "r²SCAN can give a metal moments that are too large, or that the real one lacks, and can choose the wrong order."], "caution": "Some of these results are doubtful; see the notes after them.", "structure": {"cell": {"a": 5.096, "c": 8.133}, "sites": [["Lu", "1a", 0, 0, 0], ["Fe", "6i", 0.5, 0, 0.2497], ["Ge", "2c", "1/3", "2/3", 0], ["Ge", "2d", "1/3", "2/3", 0.5], ["Ge", "2e", 0, 0, 0.3444]], "relaxed_in": "r²SCAN", "starting_structure": "a calculated one from the Materials Project"}, "values": {"anisotropy_constant_MJ_per_m3": -0.59, "anisotropy_energy_meV_per_magnetic_atom": -0.11, "easy_plane_at_right_angles_to": "c", "direction_is_clear_of_the_k_point_error": true, "orbital_moments_μB": {"spins along c": {"Fe": 0.062, "Ge3": -0.004}, "spins along a": {"Fe": 0.063, "Ge3": 0.0}}}, "ground_state": {"method": "r²SCAN", "program": "dft", "energy_above_hull_meV_per_atom": 0, "magnetic_order": "antiferromagnetic"}, "notes_on_the_results": {"notes": ["In the calculated order, spins are parallel out to 2.55 Å, and opposed in all of the Fe–Fe pairs at 4.07 Å and in none at 4.41 Å. The real crystal's pattern can be another.", "Spin–orbit coupling is added to the collinear state by second variation. In r²SCAN the spin moments within atomic spheres are Fe ±2.54, Ge3 ±0.04 μB.", "The spins lie in the plane at right angles to c. Along c they cost 0.112 meV per magnetic atom more, so K = −0.59 MJ/m³, to within about 0.09 from the k-points and how they are summed.", "In meV per magnetic atom, the energy along a less that along c is made of −0.006 from spin–orbit coupling in second variation with smearing, +0.007 from removing the smearing and −0.113 from the dipolar fields between the atoms (without a sample's shape). Half the change in each element's spin–orbit energy is Lu −0.041, Fe +0.078, Ge −0.042. That splits what two elements cause together equally between them, and would add up to the first part if second order were exact. The shares leave out what removing the smearing adds, so they are at best a rough guide to which element causes the anisotropy.", "Orbital moments are means over a site's atoms, projected on orthogonalised (Löwdin) atomic orbitals, in second variation, and positive where parallel to the atom's spin.", "The elements' parts nearly cancel, so second variation may be far off a self-consistent result.", "The dipolar part is summed over the spin density of the run without spin–orbit coupling. It leaves out each atom's field on itself, taking an atom to be all the points that lie nearest to it.", "In its projected form, r²SCAN sees the spin density only along the direction that is being tested, so a tilt of the spins away from that direction has no exchange field. Symmetry lets the spins cant when they lie along some of these directions. The projected form leaves out the energy of that canting, which can exceed the whole anisotropy, and reverse its sign.", "The finest k-mesh has 8,640 points. The directions' energies are summed on it by tetrahedra, which have no smearing but converge more slowly with the k-mesh. The density, the spin and orbital moments and the elements' shares have a Gaussian smearing of 0.1 eV. The PAW data and the cutoff, of 561 eV, are the defaults of the DFT code."]}, "run_times": {"this_property": ["r²SCAN single point (13 atoms, 320 k-points, spin-polarised): 41 s on 4 vCPUs (Intel Xeon).", "NumPy and SciPy, dipolar sum over the spin density: 8 s on 4 vCPUs (Intel Xeon).", "r²SCAN single point with force-theorem magnetic anisotropy, continued from the converged state, 2 runs (13 atoms, 320 k-points, spin-polarised): 7.1 min (2,560-point k-mesh for the non-self-consistent bands) and 14 min (8,640-point k-mesh for the non-self-consistent bands) on 4 vCPUs (Intel Xeon).", "Together these used 87 vCPU-minutes."]}}